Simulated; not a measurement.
{"subject": "Diffusion of one Al adatom at a B step (with a triangular microfacet) of Hf(0001)", "series": ["Adatoms at a B step (with a triangular microfacet) of Hf(0001), in which the adatom changes", "Al adatoms at a B step (with a triangular microfacet) of metals' close-packed faces, in which the substrate's metal changes"], "substrate": "The cell has Hf₁₀₈ and one adatom, in 9.48 × 22.45 Å at 90°, and is 26.1 Å high. It was cut from the hcp crystal (a = 3.160 Å in PBEsol, and r²SCAN+rVV10's c/a of 1.577), with close-packed rows along x, and its lowest 54 atoms are held. The slab is the vicinal (1 0 -1 8) face, whose straight steps have no kinks and lie only four or five rows apart. The clean slab was relaxed in each semilocal method, also from one random shake, which found nothing lower by over 0.02 eV. No other reconstruction was tried, whatever the real face does.", "method": {"PBEsol": "Plane-wave PAW in the DFT code, with a cutoff of 420 eV (the middle of a smooth one), 4 × 2 k-points shifted off Γ, Gaussian smearing of 0.15 eV extrapolated to zero, and a dipole correction. Sites and saddles were run without spin, unless a test of each found a lower magnetic state. Each site and saddle is converged to 0.03 eV/Å on DFT's own forces, and each saddle's DFT curvature along its path is negative or nearly zero, unless a doubt says otherwise. Forces had an SCF tolerance of 1e-6 eV an atom, which is looser than the default. Each energy had the default, and the program's search for lower electronic states. In a magnetic slab that search keeps the order of the slab's moments.", "r²SCAN+rVV10": "Converged in the same way at its own lattice constant (+0.8%), with a cutoff of 450 eV. Its points began at PBEsol's, and it had no search of its own for other sites or paths.", "RPBE": "Converged in the same way at its own lattice constant (+2.3%), with a cutoff of 420 eV. Its points began at PBEsol's, and it had no search of its own for other sites or paths.", "search": "The learned potential PET-MAD-S v1.6.0 and then PET-OMAD-S v1.0.0, corrected to this case's 43 PBEsol points, proposed the structures. From 23 unlike places it found 6 sites and traced 4 paths between sites, and 1 exchange with one surface atom, of which DFT followed the lowest if it came within about 0.6 eV of the hops. Every energy here is DFT's, but which sites a saddle joins, and the stability of each point in other directions, rest on that corrected potential.", "left_out": "The energies have no zero-point or thermal part, and no spin–orbit coupling. The cell is neutral, and the surface has no defects but those named."}, "known_errors": ["Against 5 measured barriers along steps, r²SCAN+rVV10's median error is 35% (0.27 eV), and against 10 measured Ehrlich–Schwoebel barriers it is 0.15 eV (120% of their mean size), with 0.68 eV the worst. PBEsol's are 39% and 136%, and RPBE's 30% and 98%. Always guessing the median measured value would err by 18% and 0.05 eV (44%), so both miss our marks. It was noticed afterwards that one measured descent probably counts from a trap at the step's brink. Counted so, r²SCAN+rVV10's median error falls to 0.10 eV (85%), which still misses. Real steps have kinks, at which descent can be easier. On flat faces, mostly of metals, r²SCAN+rVV10's barriers have a median error of 26% against 87 measurements, which misses our mark of 20%.", "Against 26 measured adsorption energies of metal atoms, nearly all on metals, r²SCAN+rVV10's median error is 26% (0.53 eV; always guessing the measured median gives 15%), and it binds too strongly in 21. That misses our mark of 10%.", "A harder search from other starts, begun on another potential, was made for 7 random cases of this sort (1 slower one had not ended, and may do worse). It changed none of 27 barriers by over 0.03 eV, and 1 more had a value in only one of the searches. Rearranged structures are only met by chance, and it met one over 0.1 eV below the usual search's lowest in none of those cases.", "In 4 random cases at steps, one more layer with a finer k-mesh and more vacuum changed barriers by a mean of 0.02 eV (4% of their mean size) and at most 0.05 eV, and adsorption energies by a mean of 0.01 eV (1% or less of their mean size) and at most 0.01 eV. It changed one case's Ehrlich–Schwoebel barriers by more, from +0.09 to -0.06 eV by a hop, and from -0.07 to -0.16 by exchange. Wider terraces weren't tried. "], "meanings": "An adsorption energy is from the clean slab and the free atom, and is negative where the atom binds. The terrace's hop runs along the step, between the first and second rows behind the edge's own. A barrier for descending counts from the lowest site at the brink, or from the terrace's if the brink has none. An Ehrlich–Schwoebel barrier is the descent's saddle less that of the terrace's hop. In an exchange the adatom takes the place of an atom of the edge, and pushes it out to the step's foot. Exchange on the terrace and along the foot isn't covered, though on some (100) faces it is the terrace's easier move.", "doubts": ["Some of these results are doubtful; see the notes after them."], "energies_eV": {"barrier for hopping on the terrace": {"r²SCAN+rVV10": 0.279}, "barrier for hopping along the step's foot": {"PBEsol": 0.378, "r²SCAN+rVV10": 0.518, "RPBE": 0.418}, "barrier for descending by a hop": {"PBEsol": 1.009, "r²SCAN+rVV10": 1.005, "RPBE": 0.924}, "Ehrlich–Schwoebel barrier, by a hop": {"PBEsol": 0.796, "r²SCAN+rVV10": 0.767, "RPBE": 0.695}, "barrier for descending by exchange": {"PBEsol": 0.157, "r²SCAN+rVV10": 0.214, "RPBE": 0.213}, "Ehrlich–Schwoebel barrier, by exchange": {"PBEsol": -0.055, "r²SCAN+rVV10": -0.023, "RPBE": -0.015}, "energy at the step's foot, from the terrace": {"PBEsol": -0.733, "r²SCAN+rVV10": -0.813, "RPBE": -0.665}, "adsorption energy at the step's foot": {"PBEsol": -4.499, "r²SCAN+rVV10": -4.623, "RPBE": -3.89}}, "agreement_between_methods": ["The barrier for hopping along the step's foot spans 0.140 eV among these 3 methods, or 32% of their mean size.", "The adsorption energy at the step's foot spans 0.733 eV among these 3 methods, or 17% of their mean size.", "Of descent by a hop and descent by exchange, descent by exchange is lower in PBEsol, r²SCAN+rVV10 and RPBE.", "They agree on the sign of each energy that more than one of them gives."], "rates_per_second": {"about": "At 25, 100, 250 and 400 °C, for crossing one copy of that saddle from the site that its barrier counts from, by transition-state theory with no tunnelling or recrossing. Every method takes PBEsol's prefactors, which treat the adatom alone, on a held slab, as a quantum harmonic oscillator. The prefactors haven't been checked against measurements, and an error of 0.1 eV in a barrier changes a rate 49-fold at 25 °C and 5.6-fold at 400 °C.", "hopping on the terrace": {"prefactor": "5.4e12, 5.3e12, 5.3e12, 5.3e12 (from vibrations of 4.4, 4.4 and 7.4 THz at the site, and 3.8 and 7.2 THz across the saddle)", "PBEsol": "1.1e8, 9.4e8, 1.1e10, 4.4e10", "r²SCAN+rVV10": "1.0e8, 9.1e8, 1.1e10, 4.3e10", "RPBE": "7.3e7, 6.9e8, 8.9e9, 3.7e10", "fastest_over_slowest": "1.5, 1.4, 1.2, 1.2"}, "hopping along the step's foot": {"prefactor": "3.8e12, 3.8e12, 3.8e12, 3.8e12 (from vibrations of 3.8, 6.6 and 6.9 THz at the site, and 6.1 and 7.6 THz across the saddle)", "PBEsol": "1.5e6, 3.0e7, 8.6e8, 5.6e9", "r²SCAN+rVV10": "6.7e3, 3.8e5, 3.9e7, 5.0e8", "RPBE": "3.3e5, 8.6e6, 3.5e8, 2.8e9", "fastest_over_slowest": "2.3e2, 78, 22, 11"}, "descending by a hop": {"prefactor": "4.3e12, 4.2e12, 4.2e12, 4.2e12 (from vibrations of 3.9, 4.1 and 7.4 THz at the site, and 4.3 and 6.7 THz across the saddle)", "PBEsol": "3.8e-5, 1.0e-1, 8.0e2, 1.2e5", "r²SCAN+rVV10": "4.4e-5, 1.1e-1, 8.7e2, 1.2e5", "RPBE": "1.0e-3, 1.4e0, 5.3e3, 5.0e5", "fastest_over_slowest": "27, 14, 6.6, 4.3"}, "descending by exchange": {"prefactor": "5.4e12, 5.3e12, 5.3e12, 5.3e12 (assumed to be that for hopping on the terrace, so these rates may be tenfold off or more)", "note": "The barrier is under 3 kT from 400 °C in PBEsol. The motion is then no longer by separate hops, and the rate is only a scale.", "PBEsol": "1.2e10, 4.0e10, 1.6e11, 3.5e11", "r²SCAN+rVV10": "1.3e9, 6.9e9, 4.6e10, 1.3e11", "RPBE": "1.3e9, 7.1e9, 4.7e10, 1.3e11", "fastest_over_slowest": "9.2, 5.9, 3.5, 2.7"}}, "sites_and_saddles_in_PBEsol": {"terrace site": {"nearest_neighbours_A": "2 Hf at 2.78, 1 Hf at 2.79", "distance_beyond_the_edge's_row_A": -4.44, "height_over_the_edge's_row_A": 2.13, "most_displaced_atom_of_the_slab": "Hf, by 0.07 Å", "adatom's_Hirshfeld_moment_muB": 0.0, "change_in_the_work_function_eV": -0.03, "atoms_around_the_adatom_A": "Al 0.00 0.00 0.00; Hf -1.60 -0.52 -2.22; Hf 1.60 -0.52 -2.22; Hf 0.00 2.26 -1.64; Hf -3.16 2.21 -1.55; Hf 3.16 2.21 -1.55"}, "saddle on the terrace": {"nearest_neighbours_A": "2 Hf at 2.76, 1 Hf at 3.03", "distance_beyond_the_edge's_row_A": -3.76, "height_over_the_edge's_row_A": 2.18, "most_displaced_atom_of_the_slab": "Hf, by 0.13 Å", "adatom's_Hirshfeld_moment_muB": 0.0, "change_in_the_work_function_eV": -0.01, "adatom's_rough_share_of_the_motion_along_the_path": 0.91, "atoms_around_the_adatom_A": "Al 0.00 0.00 0.00; Hf 1.20 1.60 -1.90; Hf -0.38 -1.14 -2.48; Hf -1.93 1.53 -1.76; Hf 2.68 -1.15 -2.30; Hf -0.40 4.12 -1.27"}, "site at the brink": {"energy_over_the_terrace_site_eV": 0.066, "nearest_neighbours_A": "1 Hf at 2.76, 2 Hf at 2.80", "distance_beyond_the_edge's_row_A": -1.62, "height_over_the_edge's_row_A": 2.17, "most_displaced_atom_of_the_slab": "Hf, by 0.08 Å", "adatom's_Hirshfeld_moment_muB": 0.0, "change_in_the_work_function_eV": 0.02, "atoms_around_the_adatom_A": "Al 0.00 0.00 0.00; Hf 0.00 2.14 -1.75; Hf -1.56 -0.47 -2.28; Hf 1.56 -0.47 -2.28; Hf -3.16 2.06 -1.69; Hf 3.16 2.06 -1.69"}, "saddle of the descent by a hop": {"energy_over_the_terrace_site_eV": 1.074, "nearest_neighbours_A": "2 Hf at 2.75", "distance_beyond_the_edge's_row_A": 1.21, "height_over_the_edge's_row_A": 1.83, "most_displaced_atom_of_the_slab": "Hf, by 0.06 Å", "adatom's_Hirshfeld_moment_muB": 0.28, "cell's_moment_muB": 0.86, "change_in_the_work_function_eV": 0.1, "adatom's_rough_share_of_the_motion_along_the_path": 0.95, "atoms_around_the_adatom_A": "Al 0.00 0.00 0.00; Hf -1.61 -0.76 -2.09; Hf 1.62 -0.76 -2.08; Hf 0.01 0.63 -4.15; Hf 0.01 -3.37 -2.52; Hf -1.58 3.26 -3.49; Hf 1.59 3.26 -3.49"}, "saddle of the descent by exchange": {"energy_over_the_terrace_site_eV": 0.223, "nearest_neighbours_A": "1 Hf at 2.73, 2 Hf at 2.82, 2 Hf at 3.14", "distance_beyond_the_edge's_row_A": -0.97, "height_over_the_edge's_row_A": 1.41, "most_displaced_atom_of_the_slab": "Hf, by 1.28 Å, with its neighbours 1 Al at 2.73, 1 Hf at 2.85, 1 Hf at 2.86, 2 Hf at 3.03, 1 Hf at 3.27, 1 Hf at 3.38 Å", "adatom's_Hirshfeld_moment_muB": 0.0, "change_in_the_work_function_eV": 0.07, "adatom's_rough_share_of_the_motion_along_the_path": 0.28, "atoms_around_the_adatom_A": "Al 0.00 0.00 0.00; Hf 0.00 2.53 -1.02; Hf -1.68 -1.56 -1.64; Hf 1.68 -1.56 -1.65; Hf 2.69 1.13 -1.16; Hf -2.69 1.14 -1.16; Hf 0.00 0.13 -3.40"}, "site at the step's foot": {"energy_over_the_terrace_site_eV": -0.733, "nearest_neighbours_A": "1 Hf at 2.79, 1 Hf at 2.91, 1 Hf at 2.92, 1 Hf at 2.93, 1 Hf at 2.94", "distance_beyond_the_edge's_row_A": 2.51, "height_over_the_edge's_row_A": -0.14, "most_displaced_atom_of_the_slab": "Hf, by 0.08 Å", "adatom's_Hirshfeld_moment_muB": 0.0, "change_in_the_work_function_eV": 0.09, "atoms_around_the_adatom_A": "Al 0.00 0.00 0.00; Hf -0.01 -1.11 -2.56; Hf 1.55 1.57 -1.91; Hf -1.56 1.56 -1.91; Hf 1.52 -2.48 -0.37; Hf -1.53 -2.48 -0.37; Hf 3.15 -1.10 -2.47; Hf -3.16 -1.10 -2.48"}, "saddle along the step's foot": {"energy_over_the_terrace_site_eV": -0.355, "nearest_neighbours_A": "1 Hf at 2.69, 1 Hf at 2.75, 2 Hf at 3.01", "distance_beyond_the_edge's_row_A": 2.52, "height_over_the_edge's_row_A": -0.19, "most_displaced_atom_of_the_slab": "Hf, by 0.30 Å", "adatom's_Hirshfeld_moment_muB": 0.0, "change_in_the_work_function_eV": 0.04, "adatom's_rough_share_of_the_motion_along_the_path": 0.91, "atoms_around_the_adatom_A": "Al 0.00 0.00 0.00; Hf 0.00 1.72 -2.08; Hf 0.00 -2.73 -0.28; Hf -1.54 -1.10 -2.34; Hf 1.54 -1.10 -2.34; Hf -3.12 1.50 -1.77; Hf 3.12 1.50 -1.77; Hf 3.15 -2.53 -0.32; Hf -3.15 -2.53 -0.32"}}, "clean_surface": {"work_function_eV": {"PBEsol": 4.03, "r²SCAN+rVV10": 4.02, "RPBE": 3.82}, "largest_Hirshfeld_moment_of_an_atom_muB": {"PBEsol": 0.0, "r²SCAN+rVV10": 0.84, "RPBE": 0.0}}, "free_atom": {"moment_muB": {"PBEsol": 1.0, "r²SCAN+rVV10": 1.0, "RPBE": 1.0}}, "notes_on_the_results": {"doubts": ["For the site at the brink, the program warned in RPBE that it couldn't rule out a lower magnetic state.", "The clean slab is magnetic in r²SCAN+rVV10 (up to 0.84 μB on an atom), but not in PBEsol and RPBE. That magnetism may be an error of the functional, which its values then carry."]}, "run_times": ["r²SCAN+rVV10 relaxation of a bulk metal in the DFT code (2 atoms): 16 s on 8 vCPUs (AMD EPYC).", "r²SCAN+rVV10 relaxation of a clean slab (108 atoms): 656 s on one H100.", "PBEsol relaxation of a bulk metal in the DFT code (2 atoms): 10 s on 8 vCPUs (AMD EPYC).", "PBEsol relaxation of a clean slab, 2 runs (108 atoms): 37 to 56 s each on one H100.", "search for sites and paths on the learned potential PET-MAD-S v1.6.0 (109 atoms): 418 s on 8 vCPUs (AMD EPYC).", "PBEsol single points that steer the search in the DFT code, 5 runs (109 atoms): 20 to 32 s each on one H100.", "search for sites and paths on the learned potential PET-OMAD-S v1.0.0, corrected to the DFT points so far, 4 runs (109 atoms): 150 to 355 s each on 8 vCPUs (AMD EPYC, Intel Xeon).", "PBEsol points that settle a minimum, and its search for lower states, in the DFT code, 4 runs (109 atoms): 60 to 85 s each on one H100.", "PBEsol points that settle a saddle, and its search for lower states, in the DFT code, 5 runs (109 atoms): 59 to 108 s each on one H100.", "PBEsol single point of a clean slab, with the search for lower states, in the DFT code (108 atoms): 53 s on one H100.", "PBEsol states of a free atom in the DFT code (1 atoms): 65 s on 8 vCPUs (AMD EPYC).", "PBEsol single points for the adatom's vibrations in the DFT code, 6 runs (109 atoms): 38 to 92 s each on one H100.", "r²SCAN+rVV10 single point of a clean slab, with the search for lower states, in the DFT code (108 atoms): 179 s on one H100.", "r²SCAN+rVV10 states of a free atom in the DFT code (1 atoms): 222 s on 8 vCPUs (AMD EPYC).", "r²SCAN+rVV10 points that settle a minimum, and its search for lower states, in the DFT code, 3 runs (109 atoms): 207 to 236 s each on one H100.", "r²SCAN+rVV10 points that settle a saddle, and its search for lower states, in the DFT code, 5 runs (109 atoms): 239 to 325 s each on one H100.", "RPBE relaxation of a bulk metal in the DFT code (2 atoms): 22 s on 8 vCPUs (AMD EPYC).", "RPBE relaxation of a clean slab, 2 runs (108 atoms): 85 to 247 s each on one H100.", "RPBE single point of a clean slab, with the search for lower states, in the DFT code (108 atoms): 235 s on one H100.", "RPBE states of a free atom in the DFT code (1 atoms): 41 s on 8 vCPUs (AMD EPYC).", "RPBE points that settle a minimum, and its search for lower states, in the DFT code, 3 runs (109 atoms): 222 to 306 s each on one H100.", "RPBE points that settle a saddle, and its search for lower states, in the DFT code, 5 runs (109 atoms): 87 to 538 s each on one H100."]}